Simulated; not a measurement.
{"series": "Planar faults in rock-salt PbSe", "what_changes": "the fault or slip", "about": "These values are gathered from the members' own records, and the series may have further members that aren't given here. A pair of members is compared in the methods that have both. The methods disagree on it if two put it in opposite orders, each by more than any stated margin, and it's otherwise too close to tell if one is within that margin. Signs are counted likewise. A percentage is null where the mean size is within the margin. Agreement between methods doesn't show that they're right.", "quantities": [{"quantity": "the fault's energy, in mJ/m²", "methods_and_checks": ["r²SCAN relaxed a member in the DFT code, with plane waves and PAW, and any other functional is a single point on that structure, scaled to its own volume but for HSE06 and TASK. Boundaries of this sort haven't been checked against measurements."], "members": [{"member": "coherent twin boundary through the anions on (1 1 1)", "r2SCAN": 112.0, "HSE06": 113.0, "PBEsol": 110.0, "LDA": 120.0}, {"member": "coherent twin boundary through the cations on (1 1 1)", "r2SCAN": 204.0, "HSE06": 200.0, "PBEsol": 183.0, "LDA": 193.0}], "agreement": {"margin": 2.0, "all methods": {"on_each_member's_sign": {"agree": 2, "disagree": 0}, "on_each_pair's_order": {"agree": 1, "disagree": 0}}, "HSE06 against r2SCAN": {"on_each_member's_sign": {"agree": 2, "disagree": 0}, "on_each_pair's_order": {"agree": 1, "disagree": 0}, "mean_difference": -1.5, "mean_absolute_difference_as_percent_of_the_mean_size": 1.6, "mean_absolute_difference_in_changes_between_members_as_percent_of_their_mean_size": 5.4}, "PBEsol against r2SCAN": {"on_each_member's_sign": {"agree": 2, "disagree": 0}, "on_each_pair's_order": {"agree": 1, "disagree": 0}, "mean_difference": -11.5, "mean_absolute_difference_as_percent_of_the_mean_size": 7.3, "mean_absolute_difference_in_changes_between_members_as_percent_of_their_mean_size": 20.7}, "LDA against r2SCAN": {"on_each_member's_sign": {"agree": 2, "disagree": 0}, "on_each_pair's_order": {"agree": 1, "disagree": 0}, "mean_difference": -1.5, "mean_absolute_difference_as_percent_of_the_mean_size": 6.0, "mean_absolute_difference_in_changes_between_members_as_percent_of_their_mean_size": 20.7}}}, {"quantity": "the narrowing of the gap in the repeated cell, in eV", "methods_and_checks": ["Repeating the fault confines an edge that it doesn't bind, which lessens a narrowing or makes it negative. A lone fault has no such part. r²SCAN relaxed a member in the DFT code, with plane waves and PAW, and any other functional is a single point on that structure, scaled to its own volume but for HSE06 and TASK. Against 12 measured falls of an exciton's energy at stacking faults, HSE06's narrowing had a median error of 23% (0.03 eV). It was within 15% for six of seven faults in 4H-SiC and 78% too large for the (4,1) fault, and 31 to 52% too small in GaN, ZnO and GaAs. Other boundaries' levels weren't checked. Cells half as long again moved five narrowings by 0.02 eV (14%) on average, and more than doubled 3C-SiC's, which is polar."], "members": [{"member": "coherent twin boundary through the anions on (1 1 1)", "HSE06": 0.082, "r2SCAN": 0.072, "TASK": 0.084}, {"member": "coherent twin boundary through the cations on (1 1 1)", "HSE06": -0.035, "r2SCAN": -0.021, "TASK": -0.002}], "agreement": {"margin": 0.01, "all methods": {"on_each_member's_sign": {"agree": 1, "disagree": 0, "too_close_to_tell": 1}, "on_each_pair's_order": {"agree": 1, "disagree": 0}}, "r2SCAN against HSE06": {"on_each_member's_sign": {"agree": 2, "disagree": 0}, "on_each_pair's_order": {"agree": 1, "disagree": 0}, "mean_difference": 0.002, "mean_absolute_difference_as_percent_of_the_mean_size": 20.5, "mean_absolute_difference_in_changes_between_members_as_percent_of_their_mean_size": 20.5}, "TASK against HSE06": {"on_each_member's_sign": {"agree": 1, "disagree": 0, "too_close_to_tell": 1}, "on_each_pair's_order": {"agree": 1, "disagree": 0}, "mean_difference": 0.0175, "mean_absolute_difference_as_percent_of_the_mean_size": 29.9, "mean_absolute_difference_in_changes_between_members_as_percent_of_their_mean_size": 26.5}}}]}